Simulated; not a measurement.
{"formula": "SrAgTeI", "space_group": "R-3m", "property": "relaxed structure and formation energy", "method": {"name": "r²SCAN+rVV10", "program": "our DFT code", "known_error": "On layered crystals in our tests, it missed measured formation enthalpies by 0.08 eV per atom and volumes by 1.9% on average. Its competing phases and elements may have used any of our builds. Put on one zero, their energies agreed within 0.13 meV per atom in nine of ten, but about one magnetic run in fifty ended in another state."}, "notes": ["A learned potential took the relaxation's first steps, and DFT finished it. No distortion of lower symmetry was looked for, except any that an order of spins or orbitals brings, so the crystal may be unstable against one.", "The values with spin–orbit coupling rest on a further run, with no atom moved. All the others leave it out. In our tests on six compounds, our DFT code and VASP differed by 0.01 eV per atom on average in the coupling's effect on the formation energy.", "The hull is built from a list of measured and predicted phases of these elements, in the same method. Most of those were relaxed by a learned potential and then loosely by DFT, which in a few left the potential's cell as it was.", "In our tests the cohesive energies of 22 transition metals missed by 0.4 eV per atom on average, and a compound carries its elements' errors in proportion.", "Our list of phases has no other structure of this formula, so none was compared.", "r²SCAN+rVV10 puts Cu's and Ag's filled d levels too high, so such a compound's gap is typically 0.6 to 1.1 eV too narrow, and can close.", "With spin–orbit coupling a gap in r²SCAN+rVV10 is usually too narrow, so it needn't be nearer the real one than the gap without."], "structure": {"cell": {"a": 4.681, "c": 44.051}, "sites": [["Ag", "6c", 0, 0, 0.188], ["Sr", "6c", 0, 0, 0.4131], ["Te", "6c", 0, 0, 0.1229], ["I", "6c", 0, 0, 0.2952]], "relaxed_in": "r²SCAN+rVV10", "before_relaxation": {"source": "a calculated one from the Alexandria database", "space_group": "R-3m", "cell": {"a": 4.754, "c": 45.979}, "sites": [["Ag", "6c", 0, 0, 0.1883], ["Sr", "6c", 0, 0, 0.4163], ["Te", "6c", 0, 0, 0.1247], ["I", "6c", 0, 0, 0.2902]]}}, "values": {"formation_energy_eV_per_atom": -1.248, "energy_above_hull_meV_per_atom": 21, "cohesive_energy_eV_per_atom": 3.52, "band_gap_eV": 2.19, "gap_is_direct": true, "least_direct_gap_eV": 2.19, "density_g_per_cm3": 5.36, "volume_Å3_per_atom": 34.83, "magnetic_order": "none", "formation_energy_with_spin_orbit_eV_per_atom": -1.236, "band_gap_with_spin_orbit_eV": 1.99, "least_direct_gap_with_spin_orbit_eV": 1.99, "dimensions_of_bonding": 2, "is_polar": false, "nearest_neighbours_Å": {"Ag–Te": 2.87, "Sr–I": 3.27}, "neighbours": {"Ag": "4 Te (1 at 2.87 and 3 at 2.88 Å) and 3 Ag at 3.29 Å [AgTe₄ tetrahedron]", "Sr": "3 I at 3.27 Å and 3 Te at 3.30 Å [SrI₃Te₃ octahedron]", "Te": "4 Ag (1 at 2.87 and 3 at 2.88 Å) and 3 Sr at 3.30 Å", "I": "3 Sr at 3.27 Å"}, "shortest_distances_of_other_pairs_Å": {"Ag–Sr": 3.95}, "lowest_mixture_of_other_formulas": [{"formula": "Ag2Te", "space_group": "P2_1/c", "share_of_atoms": 0.375, "formation_energy_eV_per_atom": -0.081, "structure_is_from": "the Materials Project"}, {"formula": "SrI2", "space_group": "Pnma", "share_of_atoms": 0.375, "formation_energy_eV_per_atom": -1.944, "structure_is_from": "the Materials Project"}, {"formula": "SrTe", "space_group": "Fm-3m", "share_of_atoms": 0.25, "formation_energy_eV_per_atom": -2.04, "structure_is_from": "the Materials Project"}], "energy_above_that_mixture_meV_per_atom": 21}, "notes_on_the_results": {"notes": ["Through its 4 Te, Ag shares edges with 3 Ag and 3 Sr, and corners with 6 Ag (Ag–Te–Ag 109°) and 6 Sr. Through its 3 Te and 3 I, Sr shares edges with 3 Ag and 6 Sr, and corners with 6 Ag.", "The strongest bonds, judged by their lengths, form layers, and the shortest contact between those is I–I at 4.31 Å.", "The formation energy is relative to fcc Ag, fcc Sr (ferromagnetic in r²SCAN+rVV10, unlike the real metal; the moments lower that metal by about 8 meV per Sr atom), trigonal Te and solid I₂.", "No moments survive from a start with parallel spins.", "The band gap is direct, at Γ."]}, "run_times": {"relaxation_and_ground_state": ["The learned potential PET-MAD, first guess at the structure, which DFT may not use (8 atoms): 18 s on 4 vCPUs (Intel Xeon).", "Our DFT code, r²SCAN+rVV10 single point, 2 runs (8 atoms): 6 s (25 k-points) and 10 s (49 k-points, spin-polarised) on 4 vCPUs (AMD EPYC).", "Our DFT code, r²SCAN+rVV10 relaxation (8 atoms, 49 k-points, 7 steps): 18 s on 4 vCPUs (AMD EPYC).", "Our DFT code, r²SCAN+rVV10 relaxation (8 atoms, 128 k-points, 3 steps): 14 s on 16 vCPUs (Intel Xeon).", "Our DFT code, r²SCAN+rVV10 single point with band energies, 2 runs (8 atoms, 49 k-points): 6 s (bands at 7 k-points) and 9 s (bands at 35 k-points) on 4 vCPUs (AMD EPYC).", "Our DFT code, r²SCAN+rVV10+SOC single point with band energies, 2 runs (8 atoms, 25 k-points): 5 s (bands at 6 k-points) and 9 s (with a search for the band edges over many further k-points) on 16 vCPUs (AMD EPYC).", "Together these used 12 vCPU-minutes."]}}